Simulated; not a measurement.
{"formula": "Ca3BN3", "space_group": "P4/mmm", "property": "dielectric response", "method": {"name": "r²SCAN perturbation theory, at 0 K", "program": "dft", "known_error": "In our tests against measurements, in r²SCAN, electronic permittivities of main-group and closed-shell compounds were typically 4% too high (65 crystals), and static ones under 20 were 4% off (85, mostly measured at room temperature)."}, "notes": ["In our tests on crystals that have gaps under 1.5 eV and no Pb or Bi, the electronic permittivity was up to 40% off.", "The indices and the reflectance, at normal incidence, hold well below the gap and above the vibrations, and the polarisability is by Clausius and Mossotti's relation. A single permittivity is a mean over directions, and the single index and the reflectance follow from the mean electronic permittivity. The principal indices are listed lowest first, and the birefringence is their spread.", "Tensors have x along a and y in the plane of a and b, and a Born tensor is that of the atom at its site's listed position, with a row for each direction of the field. An element's sites are numbered in the structure's order.", "The listed frequencies are harmonic, at Γ and transverse, with each degenerate set given once. Stability away from Γ wasn't calculated."], "structure": {"cell": {"a": 3.547, "c": 8.108}, "sites": [["Ca", "1a", 0, 0, 0], ["Ca", "2h", 0.5, 0.5, 0.2771], ["B", "1b", 0, 0, 0.5], ["N", "1c", 0.5, 0.5, 0], ["N", "2g", 0, 0, 0.334]], "relaxed_in": "r²SCAN", "starting_structure": "a measured one from the Crystallography Open Database"}, "values": {"static_permittivity": 15.7, "electronic_permittivity": 4.88, "ionic_permittivity": 10.8, "refractive_index": 2.21, "principal_refractive_indices": [2.082, 2.082, 2.446], "birefringence": 0.364, "reflectance_below_the_gap": 0.142, "electronic_polarisability_Å3_per_formula_unit": 13.7, "static_permittivity_tensor": [[16.1, 0, 0], [0, 16.1, 0], [0, 0, 14.7]], "electronic_permittivity_tensor": [[4.33, 0, 0], [0, 4.33, 0], [0, 0, 5.98]], "born_charges_e": [{"site": "Ca1", "mean": 2.35, "tensor": [[2.42, 0, 0], [0, 2.42, 0], [0, 0, 2.21]]}, {"site": "Ca2", "mean": 2.27, "tensor": [[2.2, 0, 0], [0, 2.2, 0], [0, 0, 2.42]]}, {"site": "B", "mean": 0.93, "tensor": [[-0.26, 0, 0], [0, -0.26, 0], [0, 0, 3.3]]}, {"site": "N1", "mean": -3.35, "tensor": [[-3.12, 0, 0], [0, -3.12, 0], [0, 0, -3.8]]}, {"site": "N2", "mean": -2.24, "tensor": [[-1.72, 0, 0], [0, -1.72, 0], [0, 0, -3.28]]}], "infrared_active_frequencies_cm-1": [177, 183, 240, 265, 292, 539, 609, 1724], "permittivity_that_each_adds": [0.13, 1.76, 6.51, 1.16, 0.26, 0.77, 0.06, 0.11], "other_optical_frequencies_cm-1": [109, 260, 318, 1040], "highest_polar_longitudinal_frequency_cm-1": 1775}, "ground_state": {"method": "r²SCAN", "program": "dft", "energy_above_hull_meV_per_atom": 0, "magnetic_order": "none"}, "notes_on_the_results": {"notes": ["Of the 10.8 that the ions add to the mean permittivity, 6.51 comes from the vibration at 240 cm⁻¹ (kinetic energy 71% N and 28% Ca), 1.76 from that at 183 cm⁻¹ (48% Ca, 38% N and 14% B) and 1.16 from that at 265 cm⁻¹ (48% N, 36% Ca and 16% B). The lowest vibration that adds 0.1 or more is at 177 cm⁻¹ (67% Ca and 29% N), and adds 0.13. The polar vibrations' mean frequency, weighted by what each adds and taken over inverse squares, is 237 cm⁻¹.", "The lowest optical vibration's kinetic energy is 70% Ca and 30% N, and the highest one's 72% B and 28% N.", "The structure's symmetry forbids piezoelectricity.", "The remaining notes are on the crystal's structure and ground state.", "At its size, the gap in r²SCAN is typically 20 to 40% too narrow, by our tests, and can be under half the real one."]}, "run_times": {"this_property": ["r²SCAN DFPT Γ-point phonons, permittivity and Born charges with their ground state (7 atoms, 216 k-points, 288-point k-mesh for the field's response in a reduced basis): 93 s on 16 vCPUs (AMD EPYC)."]}}